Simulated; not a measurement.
{"formula": "Co2MnSi", "space_group": "Fm-3m", "property": "phonon spectrum", "method": {"name": "harmonic phonons by finite displacements in r²SCAN", "program": "The DFT code for the forces and phonopy 4.13 for the interpolation, with our own scripts for the force constants and sums", "known_error": "In our tests on crystals that r²SCAN makes magnetic metals, the highest optical frequency at Γ, without any longitudinal shift, was typically 4% from the measured one and at worst 19% (12 crystals), but it gave a stable ferromagnet (hcp Co) a large imaginary mode in two programs."}, "notes": ["The force constants are from frozen waves at 6 distinct wavevectors, on a superlattice that is at least 11 Å across.", "The electrons are smeared by 0.15 eV, which weakens any anomaly that comes from the Fermi surface.", "The sums over the modes are given whether or not the crystal survives to each temperature, and leave out anharmonicity, thermal expansion, the electrons' part and the spins' part.", "The k-points can move a metal's low modes far: in our tests a denser mesh raised one by half in one metal, and made a large imaginary one real in another.", "An instability that the Fermi surface causes between the calculated wavevectors could be missed, as could a weak one to a uniform strain.", "The Debye temperature is that of a Debye spectrum with the same mean frequency, and can lie far from the usual one, which rests on the sound waves.", "The dispersion's lines are in the reciprocal axes of the conventional cell, and run from Γ up to the wave that doubles the primitive cell. A point with * is interpolated, which is least sure for the lowest branches, and can make a real mode imaginary.", "The remaining notes are on the crystal's structure and ground state.", "r²SCAN can give a metal moments that are too large, or that the real one lacks, and can choose the wrong order."], "structure": {"cell": {"a": 5.584}, "sites": [["Co", "8c", 0.25, 0.25, 0.25], ["Mn", "4a", 0, 0, 0], ["Si", "4b", 0.5, 0.5, 0.5]], "relaxed_in": "r²SCAN", "starting_structure": "a calculated one from the Materials Project"}, "values": {"has_imaginary_modes": false, "highest_frequency_cm-1": 381, "optical_frequencies_at_gamma_cm-1": [274, 274, 274, 298, 298, 298, 327, 327, 327], "frequencies_at_zone_boundary_cm-1": {"L": [158, 158, 208, 208, 237, 245, 298, 313, 313, 329, 329, 346], "X": [182, 182, 224, 224, 232, 242, 263, 276, 276, 363, 363, 381]}, "dispersion_cm-1": {"(ζ, 0, 0)": {"ζ = 0": [0, 0, 0, 274, 274, 274, 298, 298, 298, 327, 327, 327], "ζ = 1/4*": [68, 68, 97, 255, 255, 270, 292, 310, 310, 326, 326, 338], "ζ = 1/2": [130, 130, 178, 229, 229, 256, 276, 303, 303, 341, 341, 361], "ζ = 3/4*": [174, 174, 215, 215, 234, 240, 258, 287, 287, 357, 357, 377], "ζ = 1": [182, 182, 224, 224, 232, 242, 263, 276, 276, 363, 363, 381]}, "(ζ, ζ, 0)": {"ζ = 0": [0, 0, 0, 274, 274, 274, 298, 298, 298, 327, 327, 327], "ζ = 1/4*": [71, 94, 143, 243, 245, 266, 295, 309, 312, 330, 331, 339], "ζ = 1/2": [129, 169, 203, 220, 241, 247, 286, 291, 314, 342, 348, 350], "ζ = 3/4*": [167, 208, 210, 221, 229, 238, 264, 277, 307, 351, 355, 369], "ζ = 1": [182, 182, 224, 224, 232, 242, 263, 276, 276, 363, 363, 381]}, "(ζ, ζ, ζ)": {"ζ = 0": [0, 0, 0, 274, 274, 274, 298, 298, 298, 327, 327, 327], "ζ = 1/8*": [50, 50, 94, 256, 266, 266, 302, 302, 309, 327, 327, 331], "ζ = 1/4*": [97, 97, 171, 236, 248, 248, 308, 308, 312, 328, 328, 342], "ζ = 3/8*": [137, 137, 221, 224, 224, 236, 305, 312, 312, 329, 329, 347], "ζ = 1/2": [158, 158, 208, 208, 237, 245, 298, 313, 313, 329, 329, 346]}}, "density_of_states": {"bin_width_cm-1": 20, "percent_of_modes": [0, 0, 0, 0, 1, 1, 2, 4, 6, 4, 10, 13, 9, 6, 9, 10, 8, 13, 5, 0]}, "mean_frequency_cm-1": 261, "mean_frequency_by_element_cm-1": {"Co": 236, "Mn": 260, "Si": 313}, "debye_temperature_of_the_mean_frequency_K": 501, "widest_gap_cm-1": 0, "zero_point_energy_meV_per_atom": 48.6, "vibrational_free_energy_meV_per_atom": {"50 K": 49, "100 K": 47, "200 K": 38, "298 K": 20, "600 K": -77, "1000 K": -263}, "vibrational_entropy_J_per_K_mol_atoms": {"50 K": 0.5, "100 K": 4.0, "200 K": 13.8, "298 K": 21.9, "600 K": 38.1, "1000 K": 50.6}, "isochoric_heat_capacity_J_per_K_mol_atoms": {"50 K": 1.8, "100 K": 9.2, "200 K": 18.6, "298 K": 21.7, "600 K": 24.1, "1000 K": 24.6}, "isochoric_specific_heat_at_298_K_J_per_g_K": 0.433, "mean_on_site_force_constant_N_per_m": {"Co": 207, "Mn": 235, "Si": 168}, "rms_displacement_along_one_axis_at_298_K_Å": {"Co": 0.057, "Mn": 0.057, "Si": 0.062}, "rms_displacement_along_one_axis_at_0_K_Å": {"Co": 0.036, "Mn": 0.036, "Si": 0.045}}, "measured": ["Measured: Debye temperature 520 K (calorimetric, low-temperature specific heat)."], "ground_state": {"method": "r²SCAN", "program": "dft", "energy_above_hull_meV_per_atom": 0, "magnetic_order": "ferromagnetic"}, "notes_on_the_results": {"notes": ["The zone's boundary is listed only where a wave doubles the cell. The softest mode there has 59% of its kinetic energy on Co and 41% on Mn, and moves the atoms mostly across the wavevector. Mn moves furthest.", "The spectrum has no gap wider than 6 cm⁻¹.", "The forces are those of its calculated ferromagnetic order at 0 K."]}, "run_times": {"this_property": ["r²SCAN single point (4 atoms, 3,456 k-points, spin-polarised): 21 s on 4 vCPUs (AMD EPYC).", "r²SCAN single point, 11 runs (spin-polarised): from 55 s (4 atoms, 3,456 k-points) to 5.5 min (16 atoms, 864 k-points) on 16 vCPUs (AMD EPYC), summing to 35 min.", "phonopy, phonon spectrum and thermal properties from given force constants (4 atoms): 1 s on 4 vCPUs (AMD EPYC).", "phonopy, phonon density of states from given force constants (4 atoms): 1 s on 4 vCPUs (AMD EPYC).", "phonopy, phonon dispersion from given force constants (4 atoms): 1 s on 4 vCPUs (AMD EPYC).", "Together these used 9.4 vCPU-hours."]}}